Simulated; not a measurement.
{"formula": "YGaBr", "space_group": "P-3m1", "property": "Bader charges", "method": {"name": "r²SCAN+rVV10, with Bader's analysis of the density", "program": "our DFT code", "known_error": "In our tests on over 100 crystals, our DFT code's and VASP's mean charges of an element differed by 0.01 e in the median, and by about 0.3 e at most, in perchlorates, where our DFT code's match a calculation with all the electrons."}, "notes": ["A Bader charge is not an oxidation state: in a salt it's usually smaller, and in an alloy it also counts how the atoms share the space.", "Our own script averages the atoms' charges, and gives any maximum of the density on a bond between two like atoms of a non-metal or metalloid to those atoms.", "Electrons between the atoms, as in an electride, count as an atom's unless the density has a maximum there."], "values": {"mean_charges_e": {"Y": 1.76, "Ga": -0.99, "Br": -0.77}, "mean_basin_volumes_Å3": {"Y": 16.3, "Ga": 23.2, "Br": 37.6}}, "structure": {"cell": {"a": 4.083, "c": 10.683}, "sites": [["Y", "2c", 0, 0, 0.1913], ["Ga", "2d", "1/3", "2/3", 0.0315], ["Br", "2d", "1/3", "2/3", 0.644]], "relaxed_in": "r²SCAN+rVV10", "starting_structure": "a calculated one, made by putting other elements into a structure from the Materials Project or the Crystallography Open Database and relaxing it with the learned potential PET-OMat"}, "ground_state": {"method": "r²SCAN+rVV10", "program": "our DFT code", "energy_above_hull_meV_per_atom": 0, "magnetic_order": "none"}, "run_times": {"this_property": ["Our DFT code, r²SCAN+rVV10 single point with Bader charges (6 atoms, 576 k-points): 9 s on 4 vCPUs (AMD EPYC)."]}}